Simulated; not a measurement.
{"formula": "Sr6YRh(BO3)6", "space_group": "R-3", "property": "band gap", "method": {"name": "HSE06, without phonons or spin–orbit coupling, but for the values that name the coupling", "program": "dft"}, "notes": ["If this gap lies between the filled and the empty d levels of Rh, excitations within that shell can absorb light far below it.", "Coordinates of k are in the reciprocal axes of the conventional cell."], "structure": {"cell": {"a": 12.231, "c": 9.116}, "sites": [["Sr", "18f", 0.0427, 0.4708, 0.3034], ["Y", "3a", 0, 0, 0], ["Rh", "3b", 0, 0, 0.5], ["B", "18f", 0.0562, 0.1928, 0.2408], ["O", "18f", 0.0071, 0.2631, 0.1873], ["O", "18f", 0.0322, 0.8726, 0.1534], ["O", "18f", 0.0419, 0.1631, 0.3895]], "relaxed_in": "r²SCAN", "starting_structure": "a calculated one from the Materials Cloud three-dimensional crystals database, as copied in the data set Massive Atomic Diversity"}, "values": {"band_gap_eV": 4.39, "gap_type": "indirect, but nearly direct", "valence_top_at": "zone-boundary point k = (0.5, 0, 0.5)", "conduction_bottom_at": "Γ", "least_direct_gap_eV": 4.41, "least_direct_gap_at": "Γ", "band_gap_with_spin_orbit_eV": 4.32}, "ground_state": {"method": "r²SCAN", "program": "dft", "energy_above_hull_meV_per_atom": 0, "band_gap_eV": 2.8, "magnetic_order": "none"}, "notes_on_the_results": {"notes": ["The gap with spin–orbit coupling is HSE06's, less the 0.07 eV that the coupling takes from the gap in r²SCAN on this structure."], "on_the_method": {"known_error": "In our tests on 13 compounds of Ru, Rh or Os without moments, to which it gave under 2.3 eV, HSE06's gap was always wider than the measured one, by 0.35 eV on average."}}, "run_times": {"this_property": ["HSE06 single point with band energies (32 atoms, 3×3×3 k-mesh, bands at 2 k-points): 26 s on 16 vCPUs (AMD EPYC).", "r²SCAN+SOC single point with band energies (32 atoms, 3×3×3 k-mesh, with a search for the band edges over many further k-points): 19 s on 16 vCPUs (AMD EPYC).", "Together these used 12 vCPU-minutes.", "Of these, the runs added for a study of the band edges with spin–orbit coupling (methods run: r²SCAN+SOC) used 5.1 vCPU-minutes.", "A calculation may also rest on runs that weren't added for it."]}}